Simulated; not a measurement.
{"formula": "PtF4", "space_group": "Fdd2", "property": "lattice thermal conductivity", "of": {"temperature_K": 600}, "method": {"name": "the phonons' Boltzmann equation with three-phonon, four-phonon and isotope scattering, and wave-like tunnelling between branches, on forces from r²SCAN", "program": "The DFT code, phono3py 4.13 and FourPhonon 1.3, with our own scripts for the force constants", "known_error": "In our test of r²SCAN near 300 K on 7 crystals with such strongly damped phonons, it was typically a factor of 1.4 from the measured value, and mostly too low."}, "notes": ["The conductivity is a mean over directions, for the perfect lattice as it is at 0 K, whether or not that survives to this temperature.", "The force constants were fitted to the forces in 142 randomly displaced supercells, with Born charges found by perturbation theory with r²SCAN.", "The strongest bonds set the cubic forces' share, which says little of a loosely held atom.", "The carriers' medians are weighted by the heat that each mode carries, and that of the free path needn't be the product of the other two. These medians follow whichever modes still carry the heat, so more scattering can raise them.", "Branches are counted from the lowest at each wavevector.", "The phonons' mesh has 900 wavevectors, and a listed mode's share of the heat is that of all its equivalent wavevectors together. The modes nearest Γ also stand for the longer waves that the mesh misses, so their shares, and those of the lowest frequencies, depend on the mesh. The four-phonon rates are sampled at random, so the lifetime and share of a mode that is scattered mostly that way can be far off.", "Tunnelling between branches is in the conductivity, and is left out of the shares of the heat and of the medians.", "The grains' walls are taken to scatter every phonon. The values by axis within one grain have the bulk crystal's tunnelling.", "An element's sites are numbered in the order in which the structure lists them.", "Wavevectors q are in the reciprocal axes of the conventional cell.", "The values leave out spin–orbit coupling.", "The remaining notes are on the crystal's structure and ground state.", "In our tests on compounds of Rh, Ir, Pd, Pt or Au with oxygen or a halogen, the gap in r²SCAN was typically 30 to 50% narrower than HSE06's, which may itself be too wide.", "With spin–orbit coupling a gap in r²SCAN is usually too narrow, so it needn't be nearer the real one than the gap without."], "caution": "Some of these results are doubtful; see the notes after them.", "values": {"conductivity_W_per_m_K": 1.9, "conductivity_by_axis_W_per_m_K": {"a": 1.9, "b": 2.5, "c": 1.3}, "isotopically_pure_conductivity_W_per_m_K": 1.9, "conductivity_in_100_nm_grains_W_per_m_K": 1.6, "conductivity_by_axis_within_one_100_nm_grain_W_per_m_K": {"a": 1.6, "b": 2.1, "c": 1.0}, "frequency_below_which_heat_is_carried_in_100_nm_grains_cm-1": {"50%": 43, "90%": 132}, "percent_of_heat_by_the_lowest_three_branches_in_100_nm_grains": 84, "lattice_thermal_diffusivity_mm2_per_s": 0.62, "isochoric_heat_capacity_MJ_per_m3_K": 3.05, "heat_carriers": {"median_free_path_nm": 12, "median_speed_km_per_s": 1.7, "median_lifetime_ps": 5.8, "percent_of_heat_capacity_that_carries_half_the_heat": 1.1}, "frequency_below_which_heat_is_carried_cm-1": {"50%": 38, "90%": 112}, "percent_of_heat_by_frequency_cm-1": {"0 to 20": 21, "20 to 40": 32, "40 to 60": 24, "60 to 80": 7, "80 to 100": 4, "100 to 120": 2, "120 to 140": 1, "140 to 160": 1, "160 to 180": 1, "180 to 200": 2, "over 200": 4}, "percent_of_heat_by_branch": {"1": 29, "2": 35, "3": 23, "4": 2, "5": 1, "6": 1, "7 to 30": 9}, "modes_that_carry_the_most_heat": [{"branch": 1, "at": "q = (0, 0, 1/9)", "equivalent_wavevectors": 2, "frequency_cm-1": 10, "speed_km_per_s": 1.6, "lifetime_ps": 110, "percent_of_heat": 2.3}, {"branch": 2, "at": "q = (0, 1/5, 1/9)", "equivalent_wavevectors": 4, "frequency_cm-1": 19, "speed_km_per_s": 2.1, "lifetime_ps": 33, "percent_of_heat": 2.1}, {"branch": 2, "at": "q = (1/5, 0, 0)", "equivalent_wavevectors": 2, "frequency_cm-1": 17, "speed_km_per_s": 2.2, "lifetime_ps": 47, "percent_of_heat": 2.1}, {"branch": 2, "at": "q = (0, 1/5, 0)", "equivalent_wavevectors": 2, "frequency_cm-1": 16, "speed_km_per_s": 2.3, "lifetime_ps": 44, "percent_of_heat": 1.9}, {"branch": 3, "at": "q = (0, 0, 1/9)", "equivalent_wavevectors": 2, "frequency_cm-1": 15, "speed_km_per_s": 2.3, "lifetime_ps": 44, "percent_of_heat": 1.9}, {"branch": 2, "at": "q = (1/5, 0, 1/9)", "equivalent_wavevectors": 4, "frequency_cm-1": 20, "speed_km_per_s": 2.1, "lifetime_ps": 26, "percent_of_heat": 1.7}, {"branch": 1, "at": "q = (0, 1/5, 1/9)", "equivalent_wavevectors": 4, "frequency_cm-1": 14, "speed_km_per_s": 1.7, "lifetime_ps": 42, "percent_of_heat": 1.7}, {"branch": 3, "at": "q = (0, 1/5, 0)", "equivalent_wavevectors": 2, "frequency_cm-1": 25, "speed_km_per_s": 3.5, "lifetime_ps": 16, "percent_of_heat": 1.6}], "heat_capacity_weighted_anharmonic_linewidth_percent_of_frequency": 5.9, "that_linewidth_without_four_phonon_scattering_percent": 3.8, "cubic_forces_at_classical_thermal_displacements_percent_of_harmonic": 24, "four_phonon_percent_of_heat_carrying_phonons_scattering": 23, "tunnelling_percent_of_conductivity": 16}, "structure": {"cell": {"a": 9.289, "b": 9.564, "c": 5.739}, "sites": [["Pt", "8a", 0, 0, 0], ["F", "16b", 0.1181, 0.0858, 0.7768], ["F", "16b", 0.1199, 0.0878, 0.2601]], "relaxed_in": "r²SCAN", "starting_structure": "a measured one from the Crystallography Open Database"}, "ground_state": {"method": "r²SCAN", "program": "dft", "energy_above_hull_meV_per_atom": 0, "magnetic_order": "none"}, "notes_on_the_results": {"notes": ["The conductivity would be 30% higher without four-phonon scattering, and 1% lower in the relaxation-time approximation.", "Our own correction for the longest sound waves, which phono3py's mesh samples poorly, gives 10% of the conductivity.", "Tunnelling isn't calculated again for the mean values without four-phonon scattering, with one isotope of each element and in grains, but is held at 0.31 W/(m K).", "By the fitted force constants, the lowest optical mode at Γ is 81 cm⁻¹, with 100% of its kinetic energy on F (53% on F2 and 47% on F1); and the lowest mode of the waves that double the cell, at q = (1/2, 1/2, 1/2), is 40 cm⁻¹, with 66% of its kinetic energy on Pt and 34% on F (18% on F1 and 15% on F2).", "At 600 K its phonons are strongly damped. Heat then also shifts their frequencies, which is left out, and can change the value by a third or more.", "A separate calculation of its harmonic spectrum, by frozen waves, found no imaginary mode at its own wavevectors."]}, "run_times": {"this_property": ["Drawing of randomly displaced supercells: 2 s on 4 vCPUs (AMD EPYC).", "r²SCAN single point, 58 runs: from 9 s (50 atoms, 9 k-points) to 23 s (50 atoms, 24 k-points) on 16 vCPUs (AMD EPYC), summing to 11 min.", "r²SCAN single point, 88 runs: from 11 s (30 atoms, 12 k-points) to 27 s (50 atoms, 2×2×2 k-mesh) on 4 vCPUs (AMD EPYC), summing to 27 min.", "r²SCAN DFPT permittivity and Born charges with their ground state (10 atoms, 5×5×5 k-mesh, further k-points of its own for the field's response): 13 s on 16 vCPUs (AMD EPYC).", "phono3py and FourPhonon, phonon Boltzmann transport with three-phonon scattering and randomly sampled four-phonon processes, after a fit of force constants to given forces (10 atoms, 900 three-phonon q-points): 3.9 min on 16 vCPUs (AMD EPYC).", "Together these used 5.9 vCPU-hours."]}}